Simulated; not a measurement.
{"formula": "K2CuFe(CN)6", "space_group": "C2/m", "property": "magnetic ordering temperature, exchange couplings and magnons", "method": {"name": "r²SCAN fit to collinear orders' energies, with a classical Monte Carlo", "program": "The DFT code and UppASD 6.0.2", "known_error": "Our tests had too few crystals with such spins to give its error."}, "notes": ["These values belong to the calculated collinear order, which may well not be the real one, and another order would have others.", "The couplings are from the energies of collinear orders, with the relaxed crystal held. 10 runs were made, in cells of up to 32 atoms. The k-meshes have 24 points.", "The Curie–Weiss temperature is much rougher than an ordering temperature, and can have the wrong sign where couplings compete.", "With the same couplings, quantum spins S would have mean-field and Curie–Weiss temperatures (S + 1)/S times as large as these classical ones.", "The remaining notes are on the crystal's structure and ground state.", "r²SCAN can choose the wrong magnetic order, or give one to a crystal that really has none."], "caution": "Some of these results are doubtful; see the notes after them.", "structure": {"cell": {"a": 12.306, "b": 6.906, "c": 6.903, "beta": 121.57}, "sites": [["K", "4i", 0.2526, 0, 0.7827], ["Cu", "2a", 0, 0, 0], ["Fe", "2d", 0, 0.5, 0.5], ["C", "4i", 0.3248, 0, 0.4026], ["C", "8j", 0.0308, 0.3123, 0.7181], ["N", "4i", 0.2168, 0, 0.3436], ["N", "8j", 0.053, 0.2014, 0.8623]], "relaxed_in": "r²SCAN", "starting_structure": "a calculated one from the Materials Project"}, "values": {"curie_temperature_K": null}, "ground_state": {"method": "r²SCAN", "program": "dft", "energy_above_hull_meV_per_atom": 158, "magnetic_order": "ferromagnetic", "kind_of_order_is_decided_in_this_method": false}, "notes_on_the_results": {"notes": ["The fit is too poor for any of the figures below to be given as a value. Such a misfit comes from couplings of more than two spins, from orbitals that are filled differently in different orders, or from longer couplings than could be fitted.", "They are fitted to E = −Σ J e·e over pairs of unit vectors, so a positive J favours parallel spins. There are 4 couplings, out to 7.3 Å, which take in those of longer bonds. Of the couplings, 3 are too small to tell from none, and taken as none. The fit misses the energies by 0.70 meV per spin, where those energies span 2.0 meV per spin. The spins are Cu 1.0 μB, by the orders' net moments.", "The chief couplings in meV, each with the first atom's number of such neighbours: Cu–Cu +0.52 (2 at 6.90 Å).", "All of one atom's couplings add up to: Cu +1.05 meV.", "In the model this order is stable against every small turn, so no spiral, canting or other order lies lower.", "In a classical Monte Carlo (UppASD) it orders at 0.12 K, against 4.1 K in mean field. Its couplings of over a twentieth of the strongest join the spins only into chains. The Monte Carlo's figure then rests on what little holds the order together, and on the shape of the sample that was simulated, so it isn't given as a value. Whether and where the real crystal orders would also depend on quantum fluctuations and on the anisotropy, which is left out. The Curie–Weiss temperature is +4.1 K for these classical spins.", "Magnons, by UppASD's linear spin-wave theory without anisotropy: their band is 4.2 meV wide, and some spins twist almost freely, at least in one direction, so no stiffness is given for the long waves.", "The remaining notes are on the crystal's structure and ground state.", "The crystal's relaxation moved far from the starting structure.", "The crystal's relaxation began in space group P-1 with 16 atoms in the primitive cell, and ended within 0.03 Å of the higher symmetry of space group C2/m.", "The magnetic order is undecided, since the lowest states are too close to rank with confidence.", "The gap depends on the order: in r²SCAN and on the same k-points, another state, with opposed spins and no net moment, has a gap that is 0.07 eV wider.", "Without a U, the gap in r²SCAN of a compound with moments on an open d shell can be several times too narrow."]}, "run_times": {"this_property": ["r²SCAN single point, 10 runs (32 atoms, 24 k-points, spin-polarised): 12 to 18 s each on 16 vCPUs (AMD EPYC), summing to 2.5 min.", "UppASD, classical Heisenberg Monte Carlo temperature scan with the model's ground state and spin waves (1 spin and 1 coupling per cell, supercells of some thousands of spins): 17 s on 16 vCPUs (Intel Xeon).", "Together these used 44 vCPU-minutes."]}}